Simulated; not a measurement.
{"material": "amorphous GeTe₄", "nominal_atomic_percent": {"Ge": 20.0, "Te": 80.0}, "how_its_cells_were_made": "A learned potential (a NEP) cooled 6 melts of about 100 atoms (starting temperature 1200 K) at 0.7 K/ps, under 0.3 GPa, and another, PET-MAD, annealed them. VASP, in r²SCAN+rVV10 without spin, then relaxed each glass's atoms and volume at 0 K. The melts were cooled under a load, which was chosen to bring six trial glasses near their measured densities. So fast a quench leaves more disorder than a real glass has, and the composition may really crystallise or unmix.", "cells": 6, "density": {"method": "The volume that VASP's r²SCAN+rVV10 gave after the learned potential's quench.", "known_error": "It was about 4% under the measured density in 32 chalcogenide glasses and films.", "g_per_cm3": 5.42}, "thermal_conductivity": {"method": "Calculated by the harmonic theory of Allen and Feldman, in r²SCAN+rVV10 without spin, by our plane-wave PAW DFT code. That relaxed each cell's atoms again at its volume, to 0.003 eV/Å, and found its force constants by perturbation theory, at 300 eV and Γ. They were interpolated to 4×4×4 wavevectors, with the long-ranged forces of the Born charges. Those forces are left out in cells 1, 2 and 5, where the filled and empty levels at that k-point, which may be a defect's, lie within 0.5 eV, and the levels there are smeared by 0.05 eV. A mode's diffusivity sums its couplings to the others by the heat flux, and we gave that sum's delta function a Gaussian's standard deviation of 0.26 to 0.27 meV, which is four spacings of the lower half of the modes. The modes have Bose–Einstein statistics, and the structure is frozen at every temperature. Anharmonicity, the long free paths of sound waves, any electrons' heat and a film's interfaces are left out.", "known_error": "It usually reads low, and it failed its check on changes. For about 35 chalcogenide glasses and films at room temperature, it gave a median of about 0.75 of the measured value, and 0.6 to 1.15 for eight in ten. Most bulk selenides read about 0.7, as did Ge₂Sb₂Te₅, the best-measured film, while one laboratory's films and two Te-rich glasses mostly read high. It followed the changes among bulk Ge–Ga–Se glasses, but among like tellurides it did worse than assuming none. Other temperatures are unchecked, and many such glasses soften or crystallise below 600 K.", "numerical_tests": "In tests on about ten chalcogenide cells, another k-point moved the value at 300 K by up to 4%, and the recommended 500 eV by about 1% at most. Leaving out the Born charges' forces lowered it by 2 to 6%. VASP's force constants, with our own sum, gave 7% more in one cell. Twice the atoms moved GeSe₂'s by −1 ± 3%.", "cautions": ["Some of these results are doubtful; see the notes after them."], "at_300_k_w_per_m_k": 0.124, "its_standard_error_over_the_cells": 0.001, "by_cell_at_300_k_w_per_m_k": {"1": 0.125, "2": 0.127, "3": 0.128, "4": 0.122, "5": 0.123, "6": 0.122}, "thermal_diffusivity_at_300_k_mm2_per_s": 0.11, "by_temperature_w_per_m_k": {"100 K": 0.118, "150 K": 0.122, "200 K": 0.123, "250 K": 0.124, "300 K": 0.124, "400 K": 0.125, "500 K": 0.125, "600 K": 0.125}, "notes_on_the_results": {"cautions": ["In cells 4 and 6, some interpolated modes away from Γ are imaginary, and are left out."]}}, "minimum_thermal_conductivity": {"method": "Cahill and Pohl's formula, for comparison, with the speeds of sound from Voigt's averages of VASP's r²SCAN+rVV10 elastic constants. For those a learned potential proposed how the ions follow a strain.", "known_error": "It reads high. For about 35 chalcogenides, the value at 300 K was a median 1.3 times the measured one, and 1.1 to 2.1 for eight in ten. Such cells' Young's moduli average about 14% under the measured ones, so the speeds are probably a little low.", "longitudinal_and_transverse_speeds_km_per_s": [2.14, 1.15], "at_300_k_w_per_m_k": 0.23, "at_high_temperature_w_per_m_k": 0.23}, "thermodynamics": {"method": "Our harmonic sums over the same r²SCAN+rVV10 modes of our DFT code, at constant volume.", "known_error": "They weren't checked against measurements. They leave out anharmonicity, expansion, the glass transition and the configurational entropy.", "heat_capacity_j_per_g_k": {"100 K": 0.174, "150 K": 0.193, "200 K": 0.201, "250 K": 0.206, "300 K": 0.208, "400 K": 0.211, "500 K": 0.212, "600 K": 0.212}, "vibrational_entropy_at_300_k_j_per_k_and_mole_of_atoms": 48.9, "zero_point_energy_mev_per_atom": 18.9}, "vibrations": {"method": "Our sums over the same harmonic r²SCAN+rVV10 modes and Allen–Feldman diffusivities of our DFT code, with the cells pooled. A participation ratio is 1 where all atoms share a mode's energy equally.", "known_error": "They weren't checked against measurements. In four cells of various glasses, VASP's wavenumbers agreed within about 5 cm⁻¹ (root mean square). So small a cell describes the lowest band poorly, and overstates a localised mode's participation ratio.", "columns": ["per cent of the modes", "their mean diffusivity in mm²/s", "per cent of the conductivity at 300 K", "their mean participation ratio at Γ", "per cent of the infrared intensity at Γ, by the Born charges of cells 3, 4 and 6"], "by_wavenumber_per_cm": {"0 to 20": [3.8, 0.418, 15.0, 0.4, 1.3], "20 to 40": [13.0, 0.248, 30.0, 0.47, 5.3], "40 to 60": [16.0, 0.168, 24.9, 0.46, 8.8], "60 to 80": [16.3, 0.119, 17.9, 0.44, 12.8], "80 to 100": [10.2, 0.067, 6.3, 0.3, 10.4], "100 to 120": [4.6, 0.028, 1.2, 0.12, 12.7], "120 to 140": [7.7, 0.027, 1.8, 0.15, 10.7], "140 to 160": [6.4, 0.02, 1.1, 0.11, 7.1], "160 to 180": [6.2, 0.013, 0.7, 0.08, 5.7], "180 to 200": [3.9, 0.006, 0.2, 0.05, 7.9], "200 to 220": [5.6, 0.009, 0.4, 0.06, 9.3], "220 to 240": [5.1, 0.006, 0.3, 0.05, 6.9], "240 to 260": [1.0, 0.003, 0.0, 0.03, 1.3]}}, "dielectric_response": {"method": "Perturbation theory in r²SCAN+rVV10 by our DFT code, on one shifted k-point, with the ions' part from the harmonic modes at Γ. One soft mode can dominate that part in a cell, so these are medians over cells 3, 4 and 6.", "known_error": "These weren't checked against measurements, and defect levels in a quenched cell's gap can inflate them. In 99 chalcogenide cells the electronic constant was a median 6% above that of a method in VASP, and the static one 9%. In cells 3, 4 and 6, the program warned that the k-points may be too few for this response.", "electronic_dielectric_constant": 17.6, "static_dielectric_constant": 33.1, "mean_born_charges_e": {"Ge": 2.12, "Te": -0.53}}, "run_times": ["melt and quench on a learned NEP in LAMMPS, and an anneal on PET-MAD-S 1.6, 6 runs (100 atoms): 719 to 1,111 s each on 4 vCPUs (AMD EPYC, Intel Xeon).", "r²SCAN+rVV10 relaxation, perturbation theory and Allen–Feldman sums in our DFT code, 3 runs (100 atoms): 3,150 to 3,713 s each on 16 vCPUs (AMD EPYC).", "r²SCAN+rVV10 relaxation, perturbation theory with a field and Allen–Feldman sums in our DFT code, 3 runs (100 atoms): 3,378 to 4,218 s each on 16 vCPUs (AMD EPYC)."]}